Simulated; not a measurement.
{"molecule": "ZnCl(NC4H8)", "what": "The cross section and rate for the ionisation of chloro(pyrrolidino)zinc by electrons, with its polarisability, in the gas", "formula": "C4H8ClNZn", "ligands": {"NC4H8": "pyrrolidino"}, "about": "Each species is calculated as one molecule in vacuum, in its lowest form found. Molecules are chosen to fill series, and some have never been made.", "series": ["The ions of ZnClX, in the gas"], "method": {"structure": "The lowest form found of the neutral, a singlet, from starts that the learned potential OrbMol-v2 proposed. It was relaxed in ωB97X-D3(BJ), in PySCF.", "cross_section": "The binary-encounter-Bethe (BEB) model of Kim and Rudd (Phys. Rev. A 50, 3954), a formula with no fitted constant, on the binding and kinetic energies of Hartree–Fock orbitals from PySCF 2.15.1. Those are in def2-TZVP. The level with the largest share (99%) of the orbital that ωB97X-D3(BJ)'s ion lacks is moved to ωB97M-V's vertical ionisation energy, as is any that lies above that, and the others keep Hartree–Fock's energies, which are often too deep. The rates depend strongly on those levels, so they're rougher than the peak. It's the total over all the ions that a collision gives, but leaves out excitation followed by autoionisation. Orbitals of like energies are listed together. Atoms beyond Ne have that basis uncontracted, and SBKJC core potentials, after Huo and Kim (Chem. Phys. Lett. 319, 576). Ionisation from those cores is left out.", "on_G₀W₀'s_levels": "The same sum, on ωB97X-D3(BJ)'s orbitals in that basis, with their binding energies from PySCF's G₀W₀ (density-fitted, by analytic continuation), and with no level moved. Each estimates a band of the photoelectron spectrum, without spin–orbit coupling, though beyond about 20 eV a real band often breaks up into satellites. Levels that DFT puts deeper than 40 eV only keep DFT's energies, and are marked so. A level's make-up is Löwdin's, in the free atoms' orbitals.", "dipole_and_polarisability": "ωB97M-V without its VV10 term, in PySCF, with all electrons in x2c-TZVPPall and diffuse functions. The polarisability is the electronic part alone, from the dipole in small static fields."}, "checks_against_measurements": ["On 13 measured peak cross sections of main-group molecules (etchants, CO2 and halides of Si, Ga, Ge and Sn), BEB on Hartree–Fock's levels is off by a mean of 1.54 Å² (20.6%), and it misses the limits that were set beforehand (20% in values, 50% in their differences, and 85% of those with the right sign). Its mean signed error is -9.8%, and its largest is 3.71 Å². Its differences between related molecules are 38% off, and 10 of the 11 that are clearly not zero have the right sign. On those 13, BEB on G₀W₀'s levels is off by 22.7%, and misses the limits too. On 7 more (alcohols, oxides of nitrogen and C2H2), which are too few to judge, the two are off by 12.5% and 20.6%, or 16.1% and 19.5% with a rough value for SiMe4.", "The rates, and the cross sections away from the peak, aren't checked.", "On 240 measured photoelectron bands up to 20 eV, of 50 small closed-shell molecules with no metal (matched in order), G₀W₀ is off by a mean of 0.24 eV (1.6%) and at most 1.0 eV, which passes the limit of 3% that was set beforehand. On 58 measured first bands of closed shells, many with heavy atoms, G₀W₀ is off by a mean of 0.15 eV (1.3%) and at most 0.5 eV, which passes the limit of 3% that was set beforehand. Radicals' aren't checked.", "On 16 measured polarisabilities (of hydrides, halides, three metallocenes and OsO4), ωB97M-V is off by a mean of 0.31 Å³ (3.6%), which passes the limit of 6% that was set beforehand, as do its trends. It had no case like this one, so this counts as unchecked."], "vertical_ionisation_energy_eV": {"ωB97M-V": 8.0, "PBE0-D3(BJ)": 7.85, "r²SCAN-D4": 7.78, "B2GP-PLYP-D3(BJ)": 8.02, "CCSD(T)": 8.09}, "Hartree–Fock_orbitals_[binding_eV,kinetic_eV,electrons]": [[9.2, 45.1, 2, "moved to the ionisation energy"], [12.1, 26.6, 4], [12.2, 40.1, 2], [12.4, 30.6, 2], [13.1, 34.4, 4], [13.6, 34.4, 2], [14.0, 38.7, 2], [15.1, 29.9, 2], [15.9, 29.9, 2], [17.4, 36.2, 2], [17.9, 30.0, 2], [20.9, 100.9, 2], [21.2, 49.3, 2], [22.5, 291.2, 8], [22.7, 217.7, 2], [26.4, 38.1, 2], [27.4, 42.5, 2], [28.7, 21.6, 2], [32.6, 44.1, 2], [107.0, 151.1, 6], [159.2, 79.2, 2], [305.7, 436.0, 8], [422.5, 601.9, 2]], "BEB_cross_section_Å²": {"10 eV": 0.363, "12 eV": 0.708, "15 eV": 2.49, "20 eV": 6.21, "30 eV": 11.7, "50 eV": 16.4, "70 eV": 17.6, "100 eV": 17.3, "200 eV": 14.1, "500 eV": 8.56, "1000 eV": 5.31}, "its_peak": {"eV": 78, "Å²": 17.6}, "BEB_rate_coefficient_for_Maxwellian_electrons_m³_per_s": {"kT = 2 eV": {"value": 5.3e-16, "with_the_methods'_highest_and_lowest_ionisation_energies": [5.1e-16, 5.9e-16]}, "kT = 3 eV": {"value": 3.7e-15, "with_the_methods'_highest_and_lowest_ionisation_energies": [3.6e-15, 3.9e-15]}, "kT = 5 eV": {"value": 2.3e-14, "with_the_methods'_highest_and_lowest_ionisation_energies": [2.3e-14, 2.4e-14]}, "kT = 10 eV": {"value": 1.2e-13, "with_the_methods'_highest_and_lowest_ionisation_energies": [1.2e-13, 1.2e-13]}}, "on_G₀W₀'s_levels": {"G₀W₀_levels_[binding_eV,kinetic_eV,electrons,make-up]": [[8.2, 48.7, 2, "73% N 2p"], [11.5, 30.1, 4, "96% Cl 3p"], [11.5, 43.0, 2, "34% C 2p, 33% N 2p"], [11.8, 31.1, 2, "52% C 2p, 47% H 1s"], [12.3, 35.5, 4, "72% C 2p"], [13.0, 44.7, 2, "60% Cl 3p"], [13.2, 40.7, 2, "47% C 2p, 26% N 2p"], [14.0, 33.3, 2, "55% C 2p, 28% H 1s"], [14.9, 34.6, 2, "57% C 2p, 27% H 1s"], [15.9, 74.9, 2, "48% C 2p"], [16.6, 48.7, 2, "58% C 2p, 22% H 1s"], [17.7, 169.3, 2, "52% Zn 3d"], [17.8, 293.3, 8, "96% Zn 3d"], [19.2, 45.4, 2, "29% C 2s, 28% C 2p"], [19.4, 72.4, 2, "25% C 2p, 21% C 2s"], [23.2, 38.7, 2, "53% C 2s, 22% H 1s"], [23.8, 42.8, 2, "43% C 2s, 21% C 2p"], [24.4, 18.8, 2, "91% Cl 3s"], [27.8, 44.3, 2, "35% C 2s, 34% N 2s"], [91.3, 150.5, 6, "100% Zn 3p", "DFT's"], [138.5, 78.8, 2, "99% Zn 3s", "DFT's"], [279.8, 435.5, 8, "99% C 1s", "DFT's"], [391.7, 601.4, 2, "100% N 1s", "DFT's"]], "BEB_cross_section_Å²": {"10 eV": 0.281, "12 eV": 0.743, "15 eV": 2.95, "20 eV": 7.02, "30 eV": 13.0, "50 eV": 18.0, "70 eV": 19.2, "100 eV": 18.9, "200 eV": 15.5, "500 eV": 9.47, "1000 eV": 5.88}, "its_peak": {"eV": 77, "Å²": 19.3}, "BEB_rate_coefficient_for_Maxwellian_electrons_m³_per_s": {"kT = 2 eV": 5.4e-16, "kT = 3 eV": 4.1e-15, "kT = 5 eV": 2.6e-14, "kT = 10 eV": 1.3e-13}, "agreement": "Its first level, at 8.25 eV, is 3% above ωB97M-V's vertical ionisation energy. Its peak is 9% above that on Hartree–Fock's levels, and its rate at kT = 3 eV is 10% above theirs."}, "in_ωB97M-V": {"dipole_moment_D": 2.33, "mean_polarisability_Å³": 14.0}, "atoms_in_ωB97X-D3(BJ)_Å": "Zn 0.000 0.000 0.000; Cl -1.572 0.680 1.204; C 3.630 -0.648 -1.742; C 3.107 -2.098 -1.607; C 1.577 -1.945 -1.478; N 1.398 -0.594 -0.964; C 2.361 0.227 -1.683; H 4.193 -0.486 -2.674; H 4.301 -0.401 -0.905; H 3.518 -2.575 -0.705; H 3.381 -2.729 -2.467; H 1.106 -2.067 -2.476; H 1.129 -2.697 -0.809; H 2.017 0.452 -2.714; H 2.532 1.191 -1.176", "run_times": ["ωB97X-D3(BJ) relaxations of a neutral species, with its vibrations, and its single points in four functionals and with spin–orbit coupling, and its ions at that structure, its Hartree–Fock orbitals and its dipole in small fields, in PySCF (15 atoms): 541 s on 8 vCPUs (AMD EPYC).", "ωB97X-D3(BJ) single points of a neutral and its cation, with the neutral's Hartree–Fock orbitals and G0W0 levels, in PySCF (15 atoms): 158 s on 8 vCPUs (AMD EPYC)."]}